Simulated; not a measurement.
{"formula": "NiGa2O4", "space_group": "P4_122", "property": "surface energy and band edges", "of": {"face": "(0 0 1)", "termination": "half a plane of Ga, with NiGaO4 at 1.03 Å beneath it as cut"}, "method": {"name": "r²SCAN+U (U = 2.4 eV on Ni) on a slab, with HSE06 for the band edges that are marked so", "program": "dft", "known_error": "Magnets with a gap are untested, and on ten faces of other crystals ionisation energies were on average 0.8 eV too low in r²SCAN and 0.4 eV off in HSE06, and up to 1.7 and 1.1 too low. No slab in those tests had a U."}, "notes": ["The slab was started in the crystal's magnetic order, and no other was tried at the face.", "The band edges are the crystal's own, and leave out the face's states in the gap.", "The moments are sizes, for each element's outermost atoms, however deep those lie. Each is within a sphere whose radius is about 0.4 of its atom's shortest bond, so a change in that bond at the face changes the value by that alone.", "The cut leaves half of one plane on each side, and a face that ends in a whole plane can have very different values.", "The cut breaks 11.7 Ga–O (1.86 to 1.99 Å) and 5.8 Ni–O (2.06 Å) bonds per nm², for the two new faces together.", "With a U, the d or f electrons at a face may have several states, and no other was sought.", "The slab is bare and stoichiometric. A learned potential (PET-OMat) chose its cut and starting positions, from which r²SCAN+U relaxed it, with its middle held. A reconstruction may have been missed.", "The remaining notes are on the crystal's structure and ground state.", "In our tests on oxides of divalent Mn or Ni, the gap in r²SCAN with a U was mostly too narrow, by up to 1.8 eV.", "r²SCAN+U can choose the wrong magnetic order, or give one to a crystal that really has none."], "caution": "Some of these results are doubtful; see the notes after them.", "structure": {"cell": {"a": 5.85, "c": 8.252}, "sites": [["Ni", "4a", 0, 0.2445, 0], ["Ga", "4b", 0.5, 0.242, 0], ["Ga", "4c", 0.2536, 0.2536, 0.375], ["O", "8d", 0.0104, 0.2589, 0.7503], ["O", "8d", 0.259, 0.4862, 0.9901]], "relaxed_in": "r²SCAN+U (U = 2.4 eV on Ni)", "starting_structure": "a calculated one from the Open Quantum Materials Database", "slab": {"atoms": 168, "thickness_A": 24.8, "surface_cell": {"a": 8.27, "b": 8.27, "gamma": 90.0}}}, "values": {"surface_energy_J_per_m2": 1.66, "ionisation_energy_eV": 6.27, "electron_affinity_eV": 3.69, "ionisation_energy_hse06_eV": 6.91, "electron_affinity_hse06_eV": 3.29, "gap_at_face_eV": 2.0, "filled_surface_states_above_valence_top_eV": 0.58, "tensile_surface_stress_averaged_over_directions_N_per_m": 0.0, "outer_atoms_move_out_from_slab_middle_A": {"Ga": -0.84}, "moment_within_spheres_of_topmost_atoms_μB": {"Ni": 1.63}, "their_moment_within_spheres_in_the_crystal_μB": {"Ni": 1.69}}, "ground_state": {"method": "r²SCAN+U", "program": "dft", "energy_above_hull_meV_per_atom": 0, "magnetic_order": "antiferromagnetic"}, "notes_on_the_results": {"notes": ["Relaxing forms new Ga–O bonds of 1.94 Å in place of severed ones.", "It moves Ga atoms by up to 1.2 Å, so the values are of a face that has rearranged, and may no longer end as it was cut."]}, "run_times": {"this_property": ["The learned potential PET-OMat, first guess at the structure, which DFT may not use (56 atoms): 9 s on 4 vCPUs (Intel Xeon).", "The learned potential PET-OMat, screening and relaxations of candidate slabs, 6 runs: from 9 s (at most 96 atoms) to 8.6 min (at most 200 atoms, 6 faces) on 16 vCPUs, summing to 16 min.", "r²SCAN+U relaxation in a fixed cell, 8 runs (4 k-points, spin-polarised, cell with vacuum): from 98 s (112 atoms, 5 steps) to 5.8 min (168 atoms, 3 steps) on 16 vCPUs, summing to 29 min.", "r²SCAN+U single point, 15 runs (spin-polarised): from 12 s (56 atoms, 3×3×3 k-mesh) to 7.2 min (112 atoms, 9 k-points, cell with vacuum) on 16 vCPUs, summing to 43 min.", "r²SCAN+U single point with band energies, 5 runs (spin-polarised): from 53 s (56 atoms, 3×3×3 k-mesh, bands at 1 k-point) to 20 min (168 atoms, 9 k-points, bands at 20 k-points, cell with vacuum) on 16 vCPUs, summing to 57 min.", "HSE06 single point with band energies (56 atoms, 8 k-points, bands at 1 k-point, spin-polarised): 79 s on 32 vCPUs (Intel Xeon).", "HSE06 single point, 4 runs (112 atoms, 4 k-points, spin-polarised, cell with vacuum): 6.6 to 24 min each on 16 vCPUs, summing to 68 min.", "Together these used 57 vCPU-hours.", "These runs were for 4 cuts of its faces together."]}}